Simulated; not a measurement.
{"formula": "Ca8NiIn2", "space_group": "C2/m", "property": "Bader charges", "method": {"name": "r²SCAN, with Bader's analysis of the density", "program": "our DFT code", "known_error": "In our tests on over 100 crystals, our DFT code's and VASP's mean charges of an element differed by 0.01 e in the median, and by about 0.3 e at most, in perchlorates, where our DFT code's match a calculation with all the electrons."}, "notes": ["Sites are numbered by element in the order of the structure's list, and are given only where an element's atoms differ by 0.05 e or more.", "A Bader charge is not an oxidation state: in a salt it's usually smaller, and in an alloy it also counts how the atoms share the space.", "Our own script averages the atoms' charges, and gives any maximum of the density on a bond between two like atoms of a non-metal or metalloid to those atoms.", "Electrons between the atoms, as in an electride, count as an atom's unless the density has a maximum there.", "The remaining notes are on the crystal's structure and ground state.", "r²SCAN can give a metal moments that are too large, or that the real one lacks, and can choose the wrong order."], "values": {"mean_charges_e": {"Ca": 1.17, "Ni": -3.38, "In": -3.0}, "charges_of_unlike_sites_e": {"Ca1": 1.14, "Ca2": 1.2, "Ca3": 1.2, "Ca4": 1.16}, "mean_basin_volumes_Å3": {"Ca": 18.9, "Ni": 61.6, "In": 66.8}}, "structure": {"cell": {"a": 18.549, "b": 5.478, "c": 7.246, "beta": 109.76}, "sites": [["Ca", "4i", 0.0954, 0, 0.4171], ["Ca", "4i", 0.1499, 0, 0.9487], ["Ca", "4i", 0.2941, 0, 0.715], ["Ca", "4i", 0.4801, 0, 0.2101], ["Ni", "2a", 0, 0, 0], ["In", "4i", 0.3216, 0, 0.2985]], "relaxed_in": "r²SCAN", "starting_structure": "a calculated one from the Alexandria database"}, "ground_state": {"method": "r²SCAN", "program": "our DFT code", "energy_above_hull_meV_per_atom": 61, "magnetic_order": "antiferromagnetic"}, "run_times": {"this_property": ["Our DFT code, r²SCAN single point with Bader charges, 2 runs (22 atoms, 168 k-points, spin-polarised): 2.8 to 8.0 min each on 16 vCPUs."]}}